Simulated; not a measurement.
{"series": "Responses to fields and strains: HfO2 with n Sr on cation sites and n anion vacancies, in a cell of 32 formula units, as a (111) film at 0% strain", "what_changes": "the number n", "about": "These values are gathered from the members' own records, and the series may have further members that aren't given here. A pair of members is compared in the methods that have both. The methods disagree on it if two put it in opposite orders, each by more than any stated margin, and it's otherwise too close to tell if one is within that margin. Signs are counted likewise. A percentage is null where the mean size is within the margin. Agreement between methods doesn't show that they're right.", "quantities": [{"quantity": "the polar phase's static permittivity normal to the film", "methods_and_checks": ["DFT, for one domain at 0 K, from structures that the learned potential PET-MAD proposed. Each functional has its own relaxations. Against measurements, the static permittivity of stress-free cells in r²SCAN+rVV10 had errors of −31 to +145% (8 values) in HfO2 and its alloys and −11 to +27% (6 values) in ZrO2 and its alloys."], "members": [{"member": "n = 0 (Hf32O64)", "r²SCAN+rVV10": 21.0, "r²SCAN": 21.7, "PBEsol": 22.3, "LDA": 21.2}, {"member": "n = 1 (Hf31SrO63)", "r²SCAN+rVV10": 21.4, "r²SCAN": 22.1, "PBEsol": 22.7, "LDA": 21.5}, {"member": "n = 2 (Hf30Sr2O62)", "r²SCAN+rVV10": 22.0, "r²SCAN": 22.9, "PBEsol": 23.4, "LDA": 22.0}], "agreement": {"margin": 0.2, "all methods": {"on_each_member's_sign": {"agree": 3, "disagree": 0}, "on_each_pair's_order": {"agree": 3, "disagree": 0}}, "r²SCAN against r²SCAN+rVV10": {"on_each_member's_sign": {"agree": 3, "disagree": 0}, "on_each_pair's_order": {"agree": 3, "disagree": 0}, "mean_difference": 0.767, "mean_absolute_difference_as_percent_of_the_mean_size": 3.6, "mean_absolute_difference_in_changes_between_members_as_percent_of_their_mean_size": 20.0}, "PBEsol against r²SCAN+rVV10": {"on_each_member's_sign": {"agree": 3, "disagree": 0}, "on_each_pair's_order": {"agree": 3, "disagree": 0}, "mean_difference": 1.33, "mean_absolute_difference_as_percent_of_the_mean_size": 6.2, "mean_absolute_difference_in_changes_between_members_as_percent_of_their_mean_size": 10.0}, "LDA against r²SCAN+rVV10": {"on_each_member's_sign": {"agree": 3, "disagree": 0}, "on_each_pair's_order": {"agree": 3, "disagree": 0}, "mean_difference": 0.1, "mean_absolute_difference_as_percent_of_the_mean_size": 0.5, "mean_absolute_difference_in_changes_between_members_as_percent_of_their_mean_size": 20.0}}}, {"quantity": "the polar phase's e33, in C/m²", "methods_and_checks": ["DFT, for one domain at 0 K, from structures that the learned potential PET-MAD proposed. Each functional has its own relaxations. Signs are for an axis along the polarisation, as counted from the fluorite structure. This quantity wasn't checked against measurements in HfO2 or ZrO2."], "members": [{"member": "n = 0 (Hf32O64)", "r²SCAN+rVV10": -1.4, "r²SCAN": -1.28, "PBEsol": -1.34, "LDA": -1.47}, {"member": "n = 1 (Hf31SrO63)", "r²SCAN+rVV10": -1.4, "r²SCAN": -1.27, "PBEsol": -1.32, "LDA": -1.47}, {"member": "n = 2 (Hf30Sr2O62)", "r²SCAN": -1.24, "PBEsol": -1.29, "LDA": -1.46}]}, {"quantity": "the polar phase's d33 with its plane clamped, in pm/V", "methods_and_checks": ["DFT, for one domain at 0 K, from structures that the learned potential PET-MAD proposed. Each functional has its own relaxations. Signs are for an axis along the polarisation, as counted from the fluorite structure. This quantity wasn't checked against measurements in HfO2 or ZrO2."], "members": [{"member": "n = 0 (Hf32O64)", "r²SCAN+rVV10": -1.78, "r²SCAN": -1.98, "PBEsol": -1.74, "LDA": -1.45}, {"member": "n = 1 (Hf31SrO63)", "r²SCAN+rVV10": -2.27, "r²SCAN": -2.57, "PBEsol": -2.26, "LDA": -1.88}, {"member": "n = 2 (Hf30Sr2O62)", "r²SCAN": -3.72, "PBEsol": -3.1, "LDA": -2.52}]}, {"quantity": "the tetragonal phase's static permittivity normal to the film, with its fourfold axis at about 55° to the film's normal", "methods_and_checks": ["DFT, for one domain at 0 K, from structures that the learned potential PET-MAD proposed. Each functional has its own relaxations. Against measurements, the static permittivity of stress-free cells in r²SCAN+rVV10 had errors of −31 to +145% (8 values) in HfO2 and its alloys and −11 to +27% (6 values) in ZrO2 and its alloys."], "members": [{"member": "n = 0 (Hf32O64)", "r²SCAN+rVV10": 99.1, "r²SCAN": 168.5, "PBEsol": 103.1, "LDA": 62.5}, {"member": "n = 2 (Hf30Sr2O62)", "note": "In every method the tetragonal cell has distorted with the cell's own period, and only 31 to 36% of the Hf and Zr that could have eight bonds keep them. That can halve its permittivity. The tetragonal phase's ions don't respond linearly to fields of ±1 MV/cm in r²SCAN+rVV10, so its linear values may hold only for much smaller ones.", "r²SCAN+rVV10": 34.3, "LDA": 30.2}], "agreement": {"margin": 0.6, "all methods": {"on_each_member's_sign": {"agree": 2, "disagree": 0}, "on_each_pair's_order": {"agree": 1, "disagree": 0}}, "LDA against r²SCAN+rVV10": {"on_each_member's_sign": {"agree": 2, "disagree": 0}, "on_each_pair's_order": {"agree": 1, "disagree": 0}, "mean_difference": -20.3, "mean_absolute_difference_as_percent_of_the_mean_size": 30.5, "mean_absolute_difference_in_changes_between_members_as_percent_of_their_mean_size": 50.2}}}, {"quantity": "the monoclinic phase's static permittivity normal to the film, with its long axis (when stress-free) at about 55° to the film's normal, its twofold axis at about 55° to the film's normal and the normal within its acute angle", "methods_and_checks": ["DFT, for one domain at 0 K, from structures that the learned potential PET-MAD proposed. Each functional has its own relaxations. Against measurements, the static permittivity of stress-free cells in r²SCAN+rVV10 had errors of −31 to +145% (8 values) in HfO2 and its alloys and −11 to +27% (6 values) in ZrO2 and its alloys."], "members": [{"member": "n = 0 (Hf32O64)", "note": "In r²SCAN+rVV10, r²SCAN and LDA the monoclinic cell lies 25 to 27% of the way from the pure phase to the tetragonal phase, so its permittivity can be far from an undistorted one's.", "r²SCAN+rVV10": 20.1, "r²SCAN": 20.7, "PBEsol": 20.8, "LDA": 19.6}, {"member": "n = 1 (Hf31SrO63)", "note": "In every method the monoclinic cell lies 25 to 28% of the way from the pure phase to the polar phase, so its permittivity can be far from an undistorted one's.", "r²SCAN+rVV10": 20.5, "r²SCAN": 20.6, "PBEsol": 21.2, "LDA": 20.5}, {"member": "n = 2 (Hf30Sr2O62)", "note": "In every method the monoclinic cell lies 33 to 38% of the way from the pure phase to the tetragonal phase, so its permittivity can be far from an undistorted one's.", "r²SCAN+rVV10": 20.1, "r²SCAN": 19.1, "PBEsol": 20.0}], "agreement": {"margin": 0.2, "all methods": {"on_each_member's_sign": {"agree": 3, "disagree": 0}, "on_each_pair's_order": {"agree": 1, "disagree": 0, "too_close_to_tell": 2}}, "r²SCAN against r²SCAN+rVV10": {"on_each_member's_sign": {"agree": 3, "disagree": 0}, "on_each_pair's_order": {"agree": 1, "disagree": 0, "too_close_to_tell": 2}, "mean_difference": -0.1, "mean_absolute_difference_as_percent_of_the_mean_size": 2.8, "mean_absolute_difference_in_changes_between_members_as_percent_of_their_mean_size": 400.0}, "PBEsol against r²SCAN+rVV10": {"on_each_member's_sign": {"agree": 3, "disagree": 0}, "on_each_pair's_order": {"agree": 2, "disagree": 0, "too_close_to_tell": 1}, "mean_difference": 0.433, "mean_absolute_difference_as_percent_of_the_mean_size": 2.5, "mean_absolute_difference_in_changes_between_members_as_percent_of_their_mean_size": 200.0}, "LDA against r²SCAN+rVV10": {"on_each_member's_sign": {"agree": 2, "disagree": 0}, "on_each_pair's_order": {"agree": 1, "disagree": 0}, "mean_difference": -0.25, "mean_absolute_difference_as_percent_of_the_mean_size": 1.2, "mean_absolute_difference_in_changes_between_members_as_percent_of_their_mean_size": 125.0}}}]}